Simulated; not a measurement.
{"formula": "PtS", "space_group": "P4_2/mmc", "property": "relaxed structure and ground state", "method": {"name": "MS2", "program": "VASP 6.6.1", "in_general": "The crystal is relaxed with density functional theory in VASP, a plane-wave PAW code, using MS2, a meta-GGA functional, with spin. DFT starts from a learned potential's guess (PET-MAD or PET-OMat) where that lies near the starting structure, and from the starting structure too where the guess goes far. A few collinear magnetic orders are tried wherever a moment survives, and the relaxation keeps the starting symmetry unless such an order lowers it. All this is at 0 K, for perfectly ordered crystals, without zero-point energy, spin–orbit coupling, a Hubbard U or long-range dispersion forces. VASP gives the energies, forces and stresses, and our own optimiser moves the atoms and the cell, with the stress corrected for the finite cutoff. In our tests, runs on one structure settled in states up to 0.17 eV per atom apart, and volumes were up to 8% too small."}, "values": {"volume_Å3_per_atom": 18.5, "density_g_per_cm3": 10.2, "formation_energy_eV_per_atom": -0.308, "band_gap_eV": 0.71, "least_direct_gap_eV": 0.71, "magnetic_order": "none"}, "structure": {"cell": {"a": 3.479, "c": 6.114}, "sites": [["Pt", "2c", 0, 0.5, 0], ["S", "2e", 0, 0, 0.25]], "relaxed_in": "MS2", "starting_structure": "a measured one from the Crystallography Open Database", "before_relaxation": {"space_group": "P4_2/mmc", "cell": {"a": 3.47, "c": 6.1}, "sites": [["Pt", "2c", 0, 0.5, 0], ["S", "2e", 0, 0, 0.25]]}}, "measured": ["Measured at an unlisted temperature: a = 3.470 Å and c = 6.100 Å (Bannister, Mineralogical Magazine and Journal of the Mineralogical Society, 1932; COD 1011334). Cells that old were often given in kX units, and so may be 0.2% too short. The relaxed volume is 0.8% larger."], "notes_on_the_results": {"notes": ["Relaxed PtS: space group P4_2/mmc, 4 atoms in the primitive cell, 18.50 Å³ per atom, 10.20 g/cm³", "Neighbours: Pt has 4 S at 2.32 Å [PtS₄ square, angles 83 to 97°]. S has 4 Pt at 2.32 Å. The shortest Pt–Pt distance is 3.48 Å.", "Formation energy: −0.308 eV per atom, from fcc Pt (space group Fm-3m) and orthorhombic S₈ (space group Fddd).", "Magnetism: no moments survive from a start with parallel spins.", "Band gap (MS2): 0.71 eV, direct, at M."]}, "run_times": {"this_calculation": ["VASP, MS2 single point, 3 runs (4 atoms): from 26 s (64 k-points, spin-polarised, light settings) to 73 s (294 k-points) on 4 vCPUs (AMD EPYC), summing to 2.5 min.", "The learned potential PET-OMat, finite-difference Hessian to precondition DFT's relaxation (4 atoms): 10 s on 4 vCPUs (AMD EPYC).", "VASP, MS2 relaxation (4 atoms, 128 k-points, 3 steps): 76 s on 4 vCPUs (AMD EPYC).", "VASP, MS2 single point with band energies (4 atoms, 294 k-points, bands at 185 k-points): 2.3 min on 4 vCPUs (AMD EPYC).", "Together these used 25 vCPU-minutes."]}}